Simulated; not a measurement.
{"formula": "CrCo2Ni5", "space_group": "Pbam", "property": "orbital make-up of the electronic states", "method": {"name": "r²SCAN, with Löwdin's projections of the states", "program": "our DFT code", "known_error": "In our tests on 61 crystals, our DFT code and VASP agreed within 0.05 eV on a centre and 1 point on a share nine times in ten, but another choice of orbitals often changes a share by 10 to 60% of itself, and typically moves a centre by 0.1 eV, or by 0.3 for an early metal's d and 0.7 for a metal's p."}, "notes": ["Our DFT code projects the states on free atoms' orbitals, made orthogonal by Löwdin's method, and our own script averages over energy, so counts and shares are approximate.", "A shell's centre is the mean energy of the middle 80% of its filled states, over all its element's atoms, and its marks are the means around their 10% and 90% points. Its count includes its share of the bonds, so a formally empty shell has one too.", "Energies are from the Fermi level, and states are counted down to −12 eV, or −17 for Cr 3d. A shell may have gaps between its marks, so its centre is a mean and needn't be a level. Weight in a distant band can pull a mark far out, and the centre too.", "Densities of states are of both spins, and are converged to about 5%, except beside narrow peaks and in dips. Those at the Fermi level are averaged over about 0.1 eV, so beside a steep edge they take in its tail.", "The rest of the states lies in shells that aren't named, such as most elements' outer s, or in no orbital, as between the atoms. Most metals' empty p shells aren't projected on, so their neighbours' counts and shares take in part of that weight.", "The remaining notes are on the crystal's structure and ground state.", "r²SCAN puts the magnetic metals Cr, Fe and Co too low in energy beside many of their compounds, so one that has been made can seem unstable, most of all where that element is among its competing phases.", "r²SCAN can give a metal moments that are too large, or that the real one lacks, and can choose the wrong order."], "structure": {"cell": {"a": 5.056, "b": 10.112, "c": 3.414}, "sites": [["Cr", "2a", 0, 0, 0], ["Co", "4h", 0.2571, 0.1278, 0.5], ["Ni", "2c", 0, 0.5, 0], ["Ni", "4g", -0.0033, 0.7513, 0], ["Ni", "4h", 0.2478, 0.3746, 0.5]], "relaxed_in": "r²SCAN", "starting_structure": "a calculated one from the Alexandria database"}, "values": {"filled_shells": {"Cr 3d": {"electrons_per_atom": 5.1, "centre_eV": -2.83, "lower_mark_eV": -4.9, "upper_mark_eV": -0.7}, "Co 3d": {"electrons_per_atom": 7.7, "centre_eV": -3.05, "lower_mark_eV": -4.9, "upper_mark_eV": -0.9}, "Ni 3d": {"electrons_per_atom": 8.8, "centre_eV": -2.38, "lower_mark_eV": -4.3, "upper_mark_eV": -0.9}}, "states_at_the_fermi_level_per_eV_per_atom": 1.1, "mean_states_per_eV_per_atom_in_ranges_from_the_fermi_level": {"−1.5 to 0 eV": 1.44, "−0.3 to 0 eV": 0.93, "0 to 0.3 eV": 1.33, "0 to 1.5 eV": 0.95}, "shares_at_the_fermi_level_percent": {"Ni 3d": 56, "Co 3d": 24, "Cr 3d": 11, "the rest": 9}, "states_at_the_fermi_level_per_eV_per_atom_of_its_element": {"Cr 3d": 0.99, "Co 3d": 1.07, "Ni 3d": 0.98}}, "ground_state": {"method": "r²SCAN", "program": "our DFT code", "energy_above_hull_meV_per_atom": 92, "magnetic_order": "ferrimagnetic"}, "notes_on_the_results": {"notes": ["Within 1.5 eV of the Fermi level the density of states, per eV and atom and averaged over about 0.1 eV, is highest (2.49) at −1.20 eV. Within 1.5 eV of the Fermi level it is lowest (0.45) at the upper end of that range."]}, "run_times": {"this_property": ["Our DFT code, r²SCAN single point with density of states (16 atoms, 280 k-points, 1,729-point k-mesh for the density of states, spin-polarised): 4.7 min on 16 vCPUs (Intel Xeon)."]}}